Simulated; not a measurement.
{"formula": "K2NaInF6", "space_group": "Fm-3m", "property": "phonon spectrum", "method": {"name": "harmonic phonons by finite displacements in r²SCAN", "program": "Our DFT code for the forces and phonopy 4.13 for the interpolation, with our own scripts for the force constants and sums", "known_error": "In our tests of r²SCAN, 11 of 136 crystals with a measured structure had an imaginary mode, and in 7 crystals whose lowest mode was at 20i to 73i cm⁻¹, VASP's lay within 9 cm⁻¹ of it."}, "notes": ["The force constants are from frozen waves at 8 distinct wavevectors, on a superlattice that is at least 24 Å across.", "The LO–TO splitting is from Born charges and ε∞ found by perturbation theory in our DFT code with r²SCAN.", "The optical frequencies at Γ are without the shift of the longitudinal modes.", "The zone's boundary is listed only where a wave doubles the cell.", "The dispersion's lines are in the reciprocal axes of the conventional cell, and run from Γ up to the wave that doubles the primitive cell. At ζ = 0 the longitudinal modes have their shift for that direction.", "A negative frequency is an imaginary one.", "The remaining notes are on the crystal's structure and ground state.", "A real form can lie above another if it is made at high pressure or temperature. DFT can also misrank two forms, as r²SCAN puts rutile above anatase, and hcp Co above bcc.", "The gap of a halide in r²SCAN is typically 25 to 35% too narrow, by our tests."], "caution": "Some of these results are doubtful; see the notes after them.", "structure": {"cell": {"a": 8.539}, "sites": [["K", "8c", 0.25, 0.25, 0.25], ["Na", "4a", 0, 0, 0], ["In", "4b", 0.5, 0.5, 0.5], ["F", "24e", 0.258, 0, 0]], "relaxed_in": "r²SCAN", "starting_structure": "a calculated one from the Materials Project"}, "values": {"has_imaginary_modes": true, "most_imaginary_frequency_cm-1": -78, "most_imaginary_at": "Γ", "highest_frequency_cm-1": 539, "optical_frequencies_at_gamma_cm-1": [-78, -78, -78, 70, 70, 70, 78, 78, 78, 106, 106, 106, 185, 185, 185, 215, 215, 215, 262, 262, 262, 412, 412, 493, 493, 493, 536], "highest_longitudinal_frequency_at_gamma_cm-1": 538, "frequencies_at_zone_boundary_cm-1": {"X": [-76, 58, 58, 61, 61, 67, 69, 69, 87, 87, 100, 118, 129, 134, 134, 166, 166, 182, 182, 197, 227, 275, 275, 298, 411, 471, 493, 493, 495, 528], "L": [-34, 20, 20, 59, 59, 73, 73, 74, 74, 81, 84, 97, 115, 135, 135, 187, 187, 201, 201, 204, 245, 245, 245, 272, 433, 433, 478, 478, 536, 539]}, "dispersion_cm-1": {"(ζ, 0, 0)": {"ζ = 0": [-78, -78, -78, 0, 0, 0, 70, 70, 78, 78, 78, 106, 106, 106, 126, 185, 185, 215, 215, 215, 244, 262, 262, 269, 412, 412, 493, 493, 536, 538], "ζ = 1/2": [-77, -28, -28, 41, 41, 69, 69, 73, 77, 77, 85, 112, 115, 115, 137, 179, 179, 200, 200, 217, 221, 269, 269, 272, 412, 438, 493, 493, 521, 535], "ζ = 1": [-76, 58, 58, 61, 61, 67, 69, 69, 87, 87, 100, 118, 129, 134, 134, 166, 166, 182, 182, 197, 227, 275, 275, 298, 411, 471, 493, 493, 495, 528]}, "(ζ, ζ, 0)": {"ζ = 0": [-78, -78, -78, 0, 0, 0, 70, 70, 78, 78, 78, 106, 106, 106, 126, 185, 185, 215, 215, 215, 244, 262, 262, 269, 412, 412, 493, 493, 536, 538], "ζ = 1/2": [-41, -12, 10, 59, 63, 71, 71, 73, 77, 82, 86, 105, 116, 118, 141, 175, 193, 195, 195, 211, 228, 246, 269, 279, 428, 433, 478, 493, 527, 536], "ζ = 1": [-76, 58, 58, 61, 61, 67, 69, 69, 87, 87, 100, 118, 129, 134, 134, 166, 166, 182, 182, 197, 227, 275, 275, 298, 411, 471, 493, 493, 495, 528]}, "(ζ, ζ, ζ)": {"ζ = 0": [-78, -78, -78, 0, 0, 0, 70, 70, 78, 78, 78, 106, 106, 106, 126, 185, 185, 215, 215, 215, 244, 262, 262, 269, 412, 412, 493, 493, 536, 538], "ζ = 1/4": [-64, -56, -56, 45, 45, 71, 72, 72, 76, 76, 78, 97, 118, 119, 119, 190, 190, 206, 206, 211, 245, 254, 254, 270, 421, 421, 487, 487, 536, 538], "ζ = 1/2": [-34, 20, 20, 59, 59, 73, 73, 74, 74, 81, 84, 97, 115, 135, 135, 187, 187, 201, 201, 204, 245, 245, 245, 272, 433, 433, 478, 478, 536, 539]}}, "density_of_states": {"bin_width_cm-1": 40, "percent_of_modes": [3, 23, 12, 7, 12, 8, 8, 2, 0, 0, 5, 2, 7, 5], "percent_imaginary": 5.6}, "mean_frequency_cm-1": null, "zero_point_energy_meV_per_atom": null, "vibrational_entropy_J_per_K_mol_atoms": null, "isochoric_heat_capacity_J_per_K_mol_atoms": null}, "ground_state": {"method": "r²SCAN", "program": "our DFT code", "energy_above_hull_meV_per_atom": 10, "magnetic_order": "none"}, "notes_on_the_results": {"notes": ["There are imaginary modes at 8 of the 8 wavevectors that were calculated. The lowest calculated mode is 78i cm⁻¹ at Γ. It has 100% of its kinetic energy on F. F moves furthest. So the crystal would distort at 0 K, unless zero-point motion prevents it. Heat can make such a structure stable, which harmonic phonons can't show.", "The sums over the modes don't count as values, since they need every mode to be real. With every imaginary mode, which is 5.6% of all, taken as a real one of the same size, the sums over the zone give a mean frequency of 203 cm⁻¹, a zero-point energy of 37.7 meV per atom, and at 298 K an entropy of 34.9 and a heat capacity of 22.3 J/(K·mol of atoms). The lowest gap in the spectrum runs from 145 to 166 cm⁻¹.", "The remaining notes are on the crystal's structure and ground state.", "The crystal lies 10 meV per atom above another structure of this formula, one from OQMD in space group P2_1/c."]}, "run_times": {"this_property": ["Our DFT code, r²SCAN single point, 13 runs: from 6 s (10 atoms, 4×4×4 k-mesh) to 24 s (20 atoms, 32 k-points) on 4 vCPUs (AMD EPYC), summing to 3.6 min.", "Our DFT code, r²SCAN single point, 25 runs (40 atoms, 16 k-points): 10 to 14 s each on 16 vCPUs (AMD EPYC), summing to 5.2 min.", "Our DFT code, r²SCAN DFPT permittivity and Born charges with their ground state (10 atoms, 4×4×4 k-mesh, further k-points of its own for the field's response): 13 s on 4 vCPUs (Intel Xeon Platinum 8375C).", "phonopy, phonon spectrum and thermal properties from given force constants (10 atoms): 2 s on 4 vCPUs (AMD EPYC).", "phonopy, phonon density of states from given force constants (10 atoms): 3 s on 4 vCPUs (AMD EPYC).", "phonopy, phonon dispersion from given force constants (10 atoms): 2 s on 4 vCPUs (AMD EPYC).", "Together these used 99 vCPU-minutes."]}}